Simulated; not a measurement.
{"formula": "Ca3PdGe3", "space_group": "Cmcm", "property": "relaxed structure and formation energy", "method": {"name": "r²SCAN", "program": "dft", "known_error": "On alloys and other crystals with few anions or none in our tests, it missed measured formation enthalpies by 0.05 eV per atom and volumes by 1.5% on average. Its competing phases and elements may have used any of our builds. Put on one zero, their energies agreed within 0.13 meV per atom in nine of ten, but about one magnetic run in fifty ended in another state."}, "notes": ["A learned potential took the relaxation's first steps, and DFT finished it. No distortion of lower symmetry was looked for, except any that an order of spins or orbitals brings, so the crystal may be unstable against one.", "The hull is built from a list of measured and predicted phases of these elements, in the same method. Most of those were relaxed by a learned potential and then loosely by DFT, which in a few left the potential's cell as it was.", "In our tests the cohesive energies of 22 transition metals missed by 0.4 eV per atom on average, and a compound carries its elements' errors in proportion.", "The states at the Fermi level are averaged over about 0.1 eV.", "A label such as Ca1 counts that element's sites, in the structure's order.", "The formation energy is relative to fcc Ca, fcc Pd (ferromagnetic in r²SCAN, unlike the real metal; the moments lower that metal by about 10 meV per Pd atom) and diamond Ge.", "Our list of phases has no other structure of this formula, so none was compared."], "values": {"formation_energy_eV_per_atom": -0.749, "energy_above_hull_meV_per_atom": 40, "cohesive_energy_eV_per_atom": 3.89, "band_gap_eV": 0.0, "states_at_fermi_level_per_eV_per_atom": 0.34, "unenhanced_sommerfeld_coefficient_mJ_per_K2_per_mol_of_atoms": 0.8, "density_g_per_cm3": 4.7, "volume_Å3_per_atom": 22.46, "magnetic_order": "none", "dimensions_of_bonding": 3, "is_polar": false, "nearest_neighbours_Å": {"Ge–Ge": 2.61, "Pd–Ge": 2.61, "Ca–Ge": 3.05}, "neighbours": {"Ca1": "7 Ge (6 at 3.11 and 1 at 3.12 Å), 2 Pd at 3.43 Å and 6 Ca (2 at 3.67 and 4 at 3.75 Å)", "Ca2": "6 Ge at 3.05 to 3.14 Å, 3 Pd (1 at 3.37 and 2 at 3.44 Å) and 5 Ca (2 at 3.59, 1 at 3.67 and 2 at 3.75 Å)", "Pd": "4 Ge at 2.61 Å and 8 Ca (2 at 3.37, 2 at 3.43 and 4 at 3.44 Å)", "Ge1": "2 Ge at 2.61 Å (110° apart) and 7 Ca (4 at 3.05, 2 at 3.11 and 1 at 3.12 Å)", "Ge2": "2 Pd at 2.61 Å, 2 Ge at 2.61 and 3.00 Å and 6 Ca (1 at 3.07, 3 at 3.11 and 2 at 3.14 Å)"}, "lowest_mixture_of_other_formulas": [{"formula": "CaGe", "space_group": "Cmcm", "share_of_atoms": 0.571, "formation_energy_eV_per_atom": -0.757, "structure_is_from": "the Materials Project"}, {"formula": "CaPdGe", "space_group": "Imm2", "share_of_atoms": 0.429, "formation_energy_eV_per_atom": -0.832, "structure_is_from": "OQMD"}], "energy_above_that_mixture_meV_per_atom": 40}, "structure": {"cell": {"a": 4.264, "b": 10.749, "c": 13.718}, "sites": [["Ca", "4c", 0, 0.0004, 0.25], ["Ca", "8f", 0, 0.2847, 0.1019], ["Pd", "4a", 0, 0, 0], ["Ge", "4c", 0, 0.7104, 0.25], ["Ge", "8f", 0, 0.4295, 0.5943]], "relaxed_in": "r²SCAN", "before_relaxation": {"source": "a calculated one from the Alexandria database", "space_group": "Cmcm", "cell": {"a": 4.305, "b": 10.817, "c": 13.778}, "sites": [["Ca", "4c", 0, 0.0004, 0.25], ["Ca", "8f", 0, 0.2841, 0.1022], ["Pd", "4a", 0, 0, 0], ["Ge", "4c", 0, 0.7116, 0.25], ["Ge", "8f", 0, 0.4305, 0.594]]}}, "notes_on_the_results": {"notes": ["The relaxed crystal is itself among the listed phases, one from Alexandria.", "No lower state came from starting with parallel or opposed spins."]}, "run_times": {"relaxation_and_ground_state": ["The learned potential PET-MAD, first guess at the structure, which DFT may not use (14 atoms): 12 s on 4 vCPUs (Intel Xeon).", "r²SCAN single point (14 atoms, 40 k-points, spin-polarised): 3 s on one H100 GPU.", "r²SCAN single point, 7 runs: from 19 s (14 atoms, 120 k-points, spin-polarised, light settings) to 76 s (28 atoms, 60 k-points, spin-polarised, light settings) on 4 vCPUs (Intel Xeon), summing to 5.2 min.", "r²SCAN single point, 3 runs (spin-polarised, light settings): from 15 s (14 atoms, 120 k-points) to 25 s (28 atoms, 64 k-points) on 16 vCPUs (AMD EPYC), summing to 57 s.", "r²SCAN relaxation (14 atoms, 180 k-points, 5 steps): 66 s on 4 vCPUs (Intel Xeon Platinum 8488C).", "r²SCAN single point with band energies (14 atoms, 180 k-points, bands at 150 k-points): 22 s on 16 vCPUs (AMD EPYC).", "Together these used 47 vCPU-minutes and 3 s of an H100."]}}